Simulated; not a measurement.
{"formula": "PtGe2Te2Se2", "space_group": "C2/m", "property": "one free layer's structure and bands, and the energy to peel it off the crystal", "method": {"name": "r²SCAN+rVV10, with HSE06 for the gap that is marked so", "program": "dft", "known_error": "In our tests its exfoliation energies lay within the wide scatter of measurements for three crystals and 35% under the one measurement for a fourth, the gaps of 11 monolayers were on average a fifth narrower than tunnelling spectra give on a substrate (which itself narrows them), and the ionisation energies of three dichalcogenides were within 0.15 eV of the usual values on a substrate, so that with the narrow gaps their affinities came out 0.4 to 0.6 eV too large, while wide-gap BN's ionisation energy was 1.5 eV too small. Those tests were all without HSE06."}, "notes": ["Here k is in the reciprocal vectors of the layer's cell.", "The layer's other figures leave out spin–orbit coupling.", "The shortest contact between the crystal's layers is Se–Se.", "The layer was relaxed with about 14 Å of vacuum between its images, keeping its symmetry, and wasn't tested for distortions or unstable vibrations. Its cell is converged to about 0.3% by its stress, with any steps made between relaxations in fixed cells.", "The space group and the ground state are the bulk crystal's, as are the sizes of the errors in the later notes, though their warnings about the method hold for the layer too.", "The remaining notes are on the crystal's structure and ground state.", "Without spin–orbit coupling, a narrow gap in r²SCAN+rVV10 of a compound of Sb, Te, Hg or Tl can be too wide as well as too narrow."], "caution": "Some of these results are doubtful; see the notes after them.", "values": {"exfoliation_energy_meV_per_Å2": 20.9, "exfoliation_energy_meV_per_atom": 65, "layer_band_gap_eV": 1.04, "layer_gap_is_direct": false, "layer_least_direct_gap_eV": 1.22, "layer_valence_top_at": "a point near k = (0.06, 0.3)", "layer_conduction_bottom_at": "Γ", "layer_band_gap_hse06_eV": 1.4, "layer_band_gap_with_spin_orbit_eV": 0.97, "layer_ionisation_energy_eV": 5.71, "layer_electron_affinity_eV": 4.68, "layer_magnetic_order": "none", "layer_thickness_between_outermost_nuclei_Å": 6.25, "layer_strain_when_freed_percent": {"least": -0.7, "greatest": -0.5}, "layer_spacing_in_the_crystal_Å": 8.1, "shortest_contact_between_layers_Å": 3.64}, "structure": {"free_layer": {"layer_group_in_its_standard_setting": "c2/m11", "cell": {"a": 3.792, "b": 6.006, "gamma": 108.4}, "columns": ["element", "x", "y", "height_Å"], "atoms": [["Pt", 0.0, 0.0, 0.0], ["Ge", 0.1698, 0.3396, -1.574], ["Ge", 0.8302, 0.6604, 1.574], ["Te", 0.4043, 0.8086, -1.514], ["Te", 0.5957, 0.1914, 1.514], ["Se", 0.6771, 0.3542, -3.124], ["Se", 0.3229, 0.6458, 3.124]], "relaxed_in": "r²SCAN+rVV10"}, "bulk_crystal": {"cell": {"a": 11.452, "b": 3.821, "c": 9.067, "beta": 116.64}, "sites": [["Pt", "2a", 0, 0, 0], ["Ge", "4i", 0.2392, 0, 0.1893], ["Te", "4i", 0.4727, 0, 0.187], ["Se", "4i", 0.1878, 0, 0.6204]], "relaxed_in": "r²SCAN+rVV10", "starting_structure": "a calculated one from the Alexandria database"}}, "ground_state": {"method": "r²SCAN+rVV10", "program": "dft", "energy_above_hull_meV_per_atom": 61, "magnetic_order": "none"}, "notes_on_the_results": {"notes": ["Where the edges lie is less sure than the gap, since other valleys may come close.", "In HSE06, by the DFT code, at the same positions and without spin–orbit coupling, the layer's gap is 1.40 eV, indirect by 0.18 eV. The crystal's gap in HSE06 is 0.44 eV.", "In the DFT code's r²SCAN+rVV10, the layer's gap is 0.97 eV with spin–orbit coupling and 1.04 eV without."]}, "run_times": {"this_property": ["r²SCAN+rVV10 single point, 5 runs (7 atoms): from 8 s (20 k-points, cell with vacuum) to 31 s (320 k-points) on 4 vCPUs (AMD EPYC), summing to 90 s.", "r²SCAN+rVV10 single point, 4 runs (7 atoms, 320 k-points): 13 to 14 s each on 16 vCPUs (AMD EPYC), summing to 54 s.", "r²SCAN+rVV10 relaxation in a fixed cell, 4 runs (7 atoms, 64 k-points, cell with vacuum): from 12 s (4 steps) to 15 s (6 steps) on 16 vCPUs (AMD EPYC), summing to 53 s.", "r²SCAN+rVV10 single point with band energies, 4 runs (7 atoms, cell with vacuum): from 11 s (24 k-points, bands at 63 k-points) to 18 s (36 k-points, bands at 63 k-points) on 16 vCPUs (AMD EPYC), summing to 63 s.", "r²SCAN+rVV10 single point with band energies, 4 runs (7 atoms, bands at 30 k-points, cell with vacuum): from 14 s (24 k-points) to 24 s (36 k-points) on 4 vCPUs (AMD EPYC), summing to 76 s.", "HSE06 single point with band energies (7 atoms, 54 k-points, bands at 10 k-points): 41 s on 32 vCPUs (AMD EPYC).", "HSE06 single point with band energies, 2 runs (7 atoms, 108 k-points): 29 s (bands at 5 k-points) and 39 s (bands at 7 k-points) on 16 vCPUs (AMD EPYC).", "HSE06 single point (7 atoms, 108 k-points): 77 s on 16 vCPUs (AMD EPYC).", "r²SCAN+rVV10+SOC single point with band energies (7 atoms, 20 k-points, bands at 14 k-points, cell with vacuum): 15 s on 16 vCPUs (AMD EPYC).", "Together these used 2.0 vCPU-hours."]}}